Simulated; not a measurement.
{"formula": "Cs2RbAg3Bi2", "space_group": "R-3m", "property": "band gap", "method": {"name": "HSE06, without phonons or spin–orbit coupling, but for the values that name the coupling", "program": "dft", "known_error": "In our tests on 56 compounds of Tl, Pb or Bi, HSE06 without spin–orbit coupling missed the measured gap by 0.5 eV on average, and was usually too wide."}, "notes": ["HSE06's band edges were sought on its k-mesh, at points where the ground state's bands lie at or near their edges, and where its own levels pointed to a narrower gap. So a place that symmetry doesn't fix is usually taken from those bands, and is only rough.", "The change that spin–orbit coupling makes to the gap is from HSE06 made self-consistent with it.", "In our tests on 16 gaps under 4 eV, HSE06 with the coupling was 0.2 eV narrower than measured on average, and it can be 1 eV narrower in an ionic crystal.", "Coordinates of k are in the reciprocal axes of the conventional cell."], "values": {"band_gap_eV": 1.6, "gap_type": "indirect", "valence_top_at": "near k = (0.22, 0.39, 1)", "conduction_bottom_at": "zone-boundary point k = (0, 0, 1.5)", "least_direct_gap_eV": 1.96, "least_direct_gap_at": "zone-boundary point k = (0, 0.5, 1)", "band_gap_with_spin_orbit_eV": 1.37, "least_direct_gap_with_spin_orbit_eV": 1.67}, "structure": {"cell": {"a": 6.612, "c": 23.22}, "sites": [["Cs", "6c", 0, 0, 0.4161], ["Rb", "3a", 0, 0, 0], ["Ag", "9d", 0.5, 0, 0.5], ["Bi", "6c", 0, 0, 0.2541]], "relaxed_in": "r²SCAN+rVV10", "starting_structure": "a calculated one from the Open Quantum Materials Database"}, "ground_state": {"method": "r²SCAN+rVV10", "program": "dft", "energy_above_hull_meV_per_atom": 40, "band_gap_eV": 1.35, "band_gap_with_spin_orbit_eV": 1.15, "magnetic_order": "none"}, "run_times": {"this_property": ["HSE06 single point with band energies, 2 runs (8 atoms): 16 s (16 k-points, bands at 3 k-points) and 27 s (4×4×4 k-mesh, bands at 2 k-points) on 16 vCPUs (Intel Xeon).", "HSE06+SOC single point with band energies (8 atoms, 16 k-points, bands at 3 k-points): 1.8 min on 16 vCPUs (Intel Xeon).", "Together these used 41 vCPU-minutes."]}}